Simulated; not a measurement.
{"material": "amorphous Si₅₅Zr₁₈Mg₁₆P₁₁ oxide", "family": "silicate glasses and oxynitrides", "design": {"base": "Si", "second": "Mg", "second_percent": 16, "third": "Zr", "third_percent": 18, "fourth": "P", "fourth_percent": 11, "nitrogen": 0}, "nominal_atomic_percent": {"Mg": 5.53, "O": 65.46, "P": 3.8, "Si": 19.0, "Zr": 6.22}, "method": "One cell of this glass, which learned potentials quenched from the melt and DFT then relaxed. One cell's values scatter about the glass's. Springs kept the hot anions from pairing. So fast a quench leaves more disorder than a real glass has, and the composition may really crystallise or unmix. VASP then calculated the cells in r²SCAN+rVV10 at one k-point, without spin. A cell counts as relaxed if no force is over 0.15 eV/Å. A learned potential proposes how the ions follow a strain or a field, and directions in which it slides are pinned. That can leave one cell's modulus a fifth too high. The moduli are Voigt's averages, an upper bound. Neighbours are counted within 1.32 times the cation's usual distance to its three nearest anions, and their means are over the cations. The mean bond length averages each kind of bond's median. The formation energy is from the elements' crystals and molecules, whose runs had their own cutoff and k-meshes, with no correction. The electrons' responses are plain r²SCAN's. The spectrum is of independent electrons on a finer mesh, with the empty bands raised by HSE06's shift. Tauc's line is fitted where α is 30,000 to 200,000 per cm, and no gap is given where it ends well below the cells' lowest transitions. The index is at 633 nm, from ε∞ in a finite field, with that spectrum's dispersion.", "check_against_measurements": {"summary": "Against measurements on dense films and bulk glasses of oxides and oxynitrides, this method's mean error, and its root-mean-square error in a change, were: density 1% low and 5% (45 cases); Young's modulus 18% low and 21% (29 cases); index 1% high and 3% (34 cases); dielectric constant κ 3% low and 37% (76 cases); Tauc gap 13% low and 23% (31 cases, and 1 with no value). Over amorphous materials of all sorts, they were 1% high and 2% for 50 bond lengths, and 1% high and 13% for 53 coordination numbers. No formation energy or thermal conductivity was compared.", "properties": {"density": {"bar": "met", "least_change_taken_as_resolved": "12%"}, "Young's modulus": {"bar": "missed, with an error in a change of 21% (23% among films), against a bar of 11% and 64% for predicting no change", "least_change_taken_as_resolved": "26%"}, "refractive index": {"bar": "missed, with an error in a change of 4.1% among films, against a bar of 3.5% and 19% for predicting no change", "least_change_taken_as_resolved": "7%"}, "dielectric constant κ": {"bar": "missed, with an error in a change of 37% (45% among films), against a bar of 15% and 90% for predicting no change", "least_change_taken_as_resolved": "57%"}, "Tauc gap": {"bar": "missed, with an error in a change of 23%, against a bar of 9% and 39% for predicting no change", "least_change_taken_as_resolved": "26%"}, "mean bond length": {"bar": "missed, with an error in a change of 2.7% among films, against a bar of 2% and 22% for predicting no change", "least_change_taken_as_resolved": "4%"}, "mean coordination number": {"bar": "missed, with an error in a change of 13% (15% among films), against a bar of 10% and 69% for predicting no change", "least_change_taken_as_resolved": "17%"}}}, "atoms_in_the_cell": {"Mg": 5, "O": 65, "P": 4, "Si": 19, "Zr": 6}, "density_g_per_cm3": 2.933, "youngs_modulus_gpa": 80.104, "mean_coordination": 4.412, "mean_bond_length_angstrom": 1.791, "formation_energy_ev_per_atom": -2.976, "bulk_modulus_gpa": 53.55, "shear_modulus_gpa": 32.024, "failures": [], "structure_from_the_learned_potential": {"cubic_cell_side_angstrom": 10.999, "positions_angstrom": {"Mg": [[0.473, 4.663, 4.838], [2.564, 8.339, 8.001], [4.336, 2.096, 1.49], [10.114, 8.415, 5.016], [9.243, 0.751, 8.689]], "O": [[6.677, 2.047, 1.889], [1.027, 9.046, 9.575], [10.556, 4.057, 3.161], [5.444, 10.444, 5.386], [5.381, 5.941, 4.376], [4.335, 3.82, 6.06], [1.862, 0.881, 0.353], [7.394, 0.062, 0.492], [2.384, 1.093, 5.057], [3.319, 2.717, 8.305], [3.175, 5.719, 2.644], [0.416, 2.616, 1.119], [5.465, 9.631, 1.654], [9.656, 8.544, 3.207], [1.838, 7.308, 0.199], [0.521, 1.497, 3.456], [1.335, 7.997, 6.627], [4.147, 9.149, 8.765], [2.987, 3.399, 0.584], [0.7, 5.114, 0.969], [1.17, 9.946, 2.29], [5.665, 7.13, 9.051], [9.265, 1.2, 2.14], [10.343, 8.422, 0.628], [9.069, 6.337, 1.669], [10.49, 0.142, 10.374], [1.84, 0.436, 8.744], [4.483, 8.091, 5.636], [7.795, 3.408, 6.98], [7.329, 10.669, 3.093], [10.093, 3.533, 5.81], [3.248, 6.547, 8.456], [10.676, 6.762, 9.647], [1.597, 7.79, 3.933], [8.476, 9.143, 6.1], [5.056, 3.573, 2.939], [5.043, 4.789, 8.448], [9.741, 2.508, 8.402], [2.217, 5.665, 5.347], [2.941, 1.538, 2.7], [6.924, 4.72, 1.422], [10.667, 10.581, 7.856], [9.29, 3.94, 0.806], [5.74, 2.386, 7.837], [6.592, 1.788, 5.505], [7.827, 3.472, 3.643], [4.823, 0.736, 0.143], [0.572, 9.956, 4.853], [3.014, 10.063, 6.617], [4.33, 5.768, 10.626], [2.032, 3.393, 4.142], [9.586, 5.09, 7.932], [7.766, 8.502, 1.495], [3.211, 9.782, 4.012], [6.893, 7.064, 6.146], [7.646, 0.829, 7.454], [1.084, 2.041, 6.997], [9.105, 0.788, 4.99], [10.776, 6.511, 5.217], [6.135, 9.378, 10.18], [6.54, 9.054, 7.815], [1.222, 2.86, 9.661], [8.246, 5.754, 10.206], [6.466, 8.333, 3.87], [8.593, 7.46, 8.212]], "P": [[4.459, 6.038, 9.153], [6.952, 2.123, 6.932], [5.535, 8.711, 8.949], [2.015, 1.888, 3.819]], "Si": [[9.287, 6.225, 9.025], [0.466, 7.823, 10.597], [8.318, 5.233, 0.753], [7.69, 8.101, 7.071], [5.805, 10.546, 0.322], [0.521, 10.563, 9.26], [9.436, 3.6, 7.328], [4.039, 9.67, 5.405], [10.715, 4.041, 1.564], [5.77, 7.33, 4.983], [4.518, 3.473, 7.572], [1.655, 9.38, 3.716], [1.32, 7.018, 5.375], [1.747, 2.48, 0.143], [6.629, 3.573, 2.572], [7.732, 0.813, 1.875], [1.837, 2.098, 8.386], [6.735, 9.165, 2.527], [9.286, 7.946, 1.811]], "Zr": [[7.418, 10.835, 5.338], [1.262, 0.057, 6.411], [3.806, 4.726, 4.288], [2.641, 5.573, 0.866], [9.5, 2.493, 4.098], [0.251, 0.442, 1.451]]}}, "structure_relaxed_by_dft": {"cubic_cell_side_angstrom": 11.023, "positions_angstrom": {"Mg": [[0.481, 4.693, 4.843], [2.559, 8.351, 8.05], [4.34, 2.106, 1.503], [10.129, 8.436, 5.03], [9.266, 0.744, 8.704]], "O": [[6.705, 2.051, 1.895], [1.025, 9.058, 9.592], [10.585, 4.078, 3.155], [5.464, 10.46, 5.389], [5.377, 5.956, 4.385], [4.35, 3.826, 6.075], [1.868, 0.891, 0.37], [7.388, 0.049, 0.499], [2.37, 1.08, 5.049], [3.336, 2.722, 8.325], [3.16, 5.715, 2.661], [0.415, 2.629, 1.116], [5.471, 9.636, 1.669], [9.674, 8.553, 3.218], [1.852, 7.325, 0.191], [0.51, 1.512, 3.46], [1.375, 8.033, 6.635], [4.159, 9.166, 8.743], [2.99, 3.414, 0.59], [0.703, 5.13, 0.95], [1.167, 9.974, 2.295], [5.659, 7.15, 9.074], [9.283, 1.208, 2.133], [10.37, 8.427, 0.631], [9.084, 6.35, 1.671], [10.518, 0.133, 10.408], [1.848, 0.43, 8.784], [4.489, 8.116, 5.642], [7.833, 3.397, 6.988], [7.352, 10.689, 3.094], [10.129, 3.546, 5.815], [3.245, 6.559, 8.496], [10.702, 6.777, 9.66], [1.597, 7.815, 3.938], [8.485, 9.171, 6.115], [5.071, 3.574, 2.941], [5.045, 4.811, 8.463], [9.793, 2.494, 8.396], [2.236, 5.688, 5.349], [2.926, 1.584, 2.707], [6.944, 4.726, 1.424], [10.695, 10.603, 7.879], [9.313, 3.954, 0.801], [5.772, 2.412, 7.855], [6.6, 1.784, 5.532], [7.845, 3.476, 3.656], [4.815, 0.737, 0.17], [0.568, 9.981, 4.862], [3.034, 10.109, 6.633], [4.342, 5.773, 10.649], [2.013, 3.398, 4.182], [9.609, 5.091, 7.953], [7.791, 8.526, 1.496], [3.211, 9.807, 4.024], [6.894, 7.094, 6.164], [7.663, 0.832, 7.479], [1.109, 2.027, 7.013], [9.112, 0.808, 4.982], [10.815, 6.541, 5.239], [6.105, 9.386, 10.22], [6.568, 9.07, 7.861], [1.233, 2.86, 9.681], [8.272, 5.77, 10.226], [6.482, 8.343, 3.873], [8.612, 7.466, 8.22]], "P": [[4.464, 6.053, 9.177], [6.978, 2.123, 6.953], [5.538, 8.732, 8.971], [2.0, 1.899, 3.832]], "Si": [[9.31, 6.235, 9.039], [0.469, 7.834, 10.618], [8.335, 5.246, 0.75], [7.705, 8.124, 7.089], [5.794, 10.561, 0.338], [0.523, 10.581, 9.285], [9.474, 3.6, 7.337], [4.049, 9.698, 5.416], [10.741, 4.059, 1.555], [5.777, 7.35, 4.991], [4.536, 3.482, 7.593], [1.655, 9.408, 3.725], [1.341, 7.044, 5.387], [1.751, 2.492, 0.146], [6.647, 3.577, 2.576], [7.749, 0.809, 1.874], [1.856, 2.09, 8.409], [6.753, 9.181, 2.532], [9.308, 7.959, 1.816]], "Zr": [[7.432, 10.865, 5.339], [1.277, 0.045, 6.428], [3.814, 4.722, 4.299], [2.65, 5.588, 0.868], [9.535, 2.515, 4.098], [0.249, 0.449, 1.453]]}}, "run_times": ["melt and quench on the learned potential PET-MAD-S 1.6 (with VASP's single points, to correct its pressure), 6 runs (99 to 102 atoms): 4,277 to 4,791 s each on 4 vCPUs (Intel Xeon).", "r²SCAN+rVV10 relaxation in VASP, 6 runs (99 to 102 atoms): 257 to 534 s each on 16 vCPUs (AMD EPYC, Intel Xeon).", "r²SCAN response to a field in VASP, 4 runs (99 to 102 atoms): 697 to 1,952 s each on 16 vCPUs (AMD EPYC, Intel Xeon).", "r²SCAN+rVV10 force constants in VASP, 4 runs (99 to 102 atoms): 611 to 860 s each on 16 vCPUs (AMD EPYC, Intel Xeon).", "r²SCAN+rVV10 elastic constants in VASP, 6 runs (99 to 102 atoms): 590 to 1,464 s each on 16 vCPUs (AMD EPYC, Intel Xeon).", "HSE06 levels in VASP, 4 runs (99 to 102 atoms): 129 to 218 s each on 16 vCPUs (AMD EPYC, Intel Xeon).", "r²SCAN optical spectrum in VASP, 4 runs (99 to 102 atoms): 716 to 835 s each on 16 vCPUs (AMD EPYC).", "r²SCAN response to a field in VASP (again, by damped steps, as the Born charges had missed their sum rule), 2 runs (99 to 101 atoms): 1,461 to 3,185 s each on 16 vCPUs (AMD EPYC, Intel Xeon)."]}